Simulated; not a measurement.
{"formula": "Ba2SrTi2O7", "space_group": "I4/mmm", "property": "electronic permittivity and Born charges", "method": {"name": "HSE06 perturbation theory, with the ions held, on the structure from r²SCAN", "program": "dft", "known_error": "In our tests of HSE06 on 19 crystals without moments, the electronic permittivity was typically 2% from the measured one, and at worst 35% too low."}, "notes": ["The indices and the reflectance, at normal incidence, hold well below the gap and above the vibrations, and the polarisability is by Clausius and Mossotti's relation. A single permittivity is a mean over directions, and the single index and the reflectance follow from the mean electronic permittivity. The principal indices are listed lowest first, and the birefringence is their spread.", "Tensors have x along a and y in the plane of a and b, and a Born tensor is that of the atom at its site's listed position, with a row for each direction of the field. An element's sites are numbered in the structure's order.", "The remaining notes are on the crystal's structure and ground state.", "The gap in r²SCAN is typically 20 to 30% too narrow, by our tests."], "caution": "Some of these results are doubtful; see the notes after them.", "values": {"electronic_permittivity": 4.6, "refractive_index": 2.14, "principal_refractive_indices": [2.127, 2.152, 2.152], "birefringence": 0.025, "reflectance_below_the_gap": 0.132, "electronic_polarisability_Å3_per_formula_unit": 21.7, "electronic_permittivity_tensor": [[4.63, 0, 0], [0, 4.63, 0], [0, 0, 4.52]], "born_charges_e": [{"site": "Ba", "mean": 2.76, "tensor": [[2.69, 0, 0], [0, 2.69, 0], [0, 0, 2.91]]}, {"site": "Sr", "mean": 2.46, "tensor": [[2.55, 0, 0], [0, 2.55, 0], [0, 0, 2.28]]}, {"site": "Ti", "mean": 6.31, "tensor": [[6.59, 0, 0], [0, 6.59, 0], [0, 0, 5.75]]}, {"site": "O1", "mean": -2.97, "tensor": [[-1.93, 0, 0], [0, -1.93, 0], [0, 0, -5.04]]}, {"site": "O2", "mean": -2.8, "tensor": [[-2.26, 0, 0], [0, -2.26, 0], [0, 0, -3.87]]}, {"site": "O3", "mean": -3.01, "tensor": [[-5.27, 0, 0], [0, -2.06, 0], [0, 0, -1.7]]}]}, "structure": {"cell": {"a": 3.965, "c": 21.178}, "sites": [["Ba", "4e", 0, 0, 0.1826], ["Sr", "2a", 0, 0, 0], ["Ti", "4e", 0, 0, 0.4075], ["O", "2b", 0, 0, 0.5], ["O", "4e", 0, 0, 0.3149], ["O", "8g", 0, 0.5, 0.0908]], "relaxed_in": "r²SCAN", "starting_structure": "a calculated one, made by putting other elements into a structure from the Materials Project or the Crystallography Open Database and relaxing it with the learned potential PET-OMat"}, "ground_state": {"method": "r²SCAN", "program": "dft", "energy_above_hull_meV_per_atom": 10, "magnetic_order": "none"}, "notes_on_the_results": {"notes": ["The structure's stability wasn't tested in HSE06. In r²SCAN a vibration at Γ is imaginary, at 111i cm⁻¹."]}, "run_times": {"this_property": ["HSE06 single point (12 atoms, 25 k-points): 8 s on 16 vCPUs (Intel Xeon).", "HSE06 DFPT permittivity and Born charges with their ground state (12 atoms, 25 k-points): 2.3 min on 16 vCPUs (Intel Xeon).", "Together these used 38 vCPU-minutes."]}}